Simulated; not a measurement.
{"formula": "AgAsSe2", "space_group": "R-3", "property": "orbital make-up of the electronic states", "method": {"name": "r²SCAN+rVV10, with Löwdin's projections of the states", "program": "our DFT code", "known_error": "In our tests on 61 crystals, our DFT code and VASP agreed within 0.05 eV on a centre and 1 point on a share nine times in ten, but another choice of orbitals often changes a share by 10 to 60% of itself, and typically moves a centre by 0.1 eV, or by 0.3 for an early metal's d and 0.7 for a metal's p."}, "notes": ["Our DFT code projects the states on free atoms' orbitals, made orthogonal by Löwdin's method, and our own script averages over energy, so counts and shares are approximate.", "A shell's centre is the mean energy of the middle 80% of its filled states, over all its element's atoms, and its marks are the means around their 10% and 90% points. Its count includes its share of the bonds, so a formally empty shell has one too.", "Energies are from the valence-band top, and states are counted down to −12 eV, or −17 for As 4s, As 4p and Se 4p. A shell may have gaps between its marks, so its centre is a mean and needn't be a level. Weight in a distant band can pull a mark far out, and the centre too.", "The shares of the highest filled and the lowest empty state are means over any states that are degenerate with them. Those within 0.3 eV can differ, since a flatter band nearby can outweigh that state.", "The rest of the states lies in shells that aren't named, such as most elements' outer s, or in no orbital, as between the atoms. Most metals' empty p shells aren't projected on, so their neighbours' counts and shares take in part of that weight.", "These states are calculated without spin–orbit coupling, which would split Se 4p.", "The remaining notes are on the crystal's structure and ground state.", "r²SCAN+rVV10 puts Cu's and Ag's filled d levels too high, so such a compound's gap is typically 0.6 to 1.1 eV too narrow, and can close."], "structure": {"cell": {"a": 14.504, "c": 9.435}, "sites": [["Ag", "18f", -0.0002, 0.4159, 0.3249], ["As", "18f", 0.0458, 0.1638, 0.3093], ["Se", "18f", 0.0199, 0.4394, 0.829], ["Se", "18f", 0.0441, 0.1625, 0.8199]], "relaxed_in": "r²SCAN+rVV10", "starting_structure": "a calculated one from the Alexandria database"}, "values": {"filled_shells": {"Ag 4d": {"electrons_per_atom": 9.8, "centre_eV": -3.43, "lower_mark_eV": -4.5, "upper_mark_eV": -1.9}, "As 4s": {"electrons_per_atom": 1.8, "centre_eV": -10.7, "lower_mark_eV": -15.0, "upper_mark_eV": -3.8}, "As 4p": {"electrons_per_atom": 2.9, "centre_eV": null, "lower_mark_eV": null, "upper_mark_eV": -1.5}, "Se 4p": {"electrons_per_atom": 4.4, "centre_eV": -3.04, "lower_mark_eV": -6.2, "upper_mark_eV": -0.6}}, "shares_within_0.3_eV_of_the_valence_band_top_percent": {"Se 4p": 69, "Ag 4d": 18, "As 4p": 6, "As 4s": 2, "the rest": 5}, "shares_within_0.3_eV_of_the_conduction_band_bottom_percent": {"Se 4p": 43, "As 4p": 35, "As 4s": 6, "Ag 4d": 2, "the rest": 13}, "shares_of_the_highest_filled_state_percent": {"Se 4p": 73, "Ag 4d": 19, "As 4p": 4, "As 4s": 1, "the rest": 3}, "shares_of_the_lowest_empty_state_percent": {"Se 4p": 39, "As 4p": 33, "As 4s": 6, "Ag 4d": 2, "the rest": 20}}, "ground_state": {"method": "r²SCAN+rVV10", "program": "our DFT code", "energy_above_hull_meV_per_atom": 0, "magnetic_order": "none"}, "notes_on_the_results": {"notes": ["Part of As 4p lies far down, among the s bands, which pull its lower mark down to −10.8 eV, and can pull its centre too, which comes out at −4.18 eV, so neither is given as a value."]}, "run_times": {"this_property": ["Our DFT code, r²SCAN+rVV10 single point with density of states (24 atoms, 4×4×4 k-mesh, 8×8×8 k-mesh for the density of states): 3.6 min on 16 vCPUs (Intel Xeon)."]}}